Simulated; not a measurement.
{"material": "amorphous In₆₆Mg₂₉Ge₅ oxide", "nominal_atomic_percent": {"Ge": 2.1, "In": 27.73, "Mg": 12.18, "O": 57.98}, "how_its_cells_were_made": "The learned potential PET-MAD-S 1.6 cooled 6 melts of about 101 atoms (starting temperature 3200 to 3600 K) at 71 to 240 K/ps, with its pressure corrected to DFT's, to 45% of their starting temperature, and then to 300 K in a few ps. VASP, in r²SCAN+rVV10 without spin, then relaxed each glass's atoms and volume at 0 K. Springs kept the hot anions from pairing. So fast a quench leaves more disorder than a real glass has, and the composition may really crystallise or unmix.", "cell": "Number 2 of 6. One cell's values scatter about the glass's.", "atoms_in_the_cell": {"Ge": 2, "In": 28, "Mg": 12, "O": 58}, "structure": {"method": "A learned potential's quench, last relaxed in r²SCAN+rVV10 by our DFT code.", "cubic_cell_side_angstrom": 10.838, "positions_angstrom": {"Ge": [[4.45, 10.18, 4.19], [9.64, 7.66, 5.51]], "In": [[4.13, 3.9, 1.77], [0.81, 4.21, 3.06], [4.78, 8.56, 7.0], [10.37, 1.14, 1.44], [9.79, 2.39, 5.64], [2.64, 1.11, 10.09], [5.73, 6.58, 1.49], [3.31, 5.68, 7.6], [4.59, 3.48, 9.4], [10.4, 1.41, 8.98], [10.76, 9.26, 10.37], [7.49, 1.68, 7.68], [7.63, 10.54, 4.61], [2.17, 7.75, 5.36], [5.59, 9.81, 9.86], [8.24, 9.32, 7.82], [9.12, 5.9, 0.47], [10.45, 8.65, 2.7], [2.66, 9.35, 1.68], [0.6, 10.24, 6.81], [2.94, 6.57, 10.55], [2.21, 1.39, 4.01], [6.12, 6.51, 9.24], [7.77, 3.23, 2.61], [7.54, 9.19, 1.49], [0.98, 4.21, 10.65], [9.14, 4.37, 8.4], [3.78, 4.6, 4.81]], "Mg": [[7.88, 6.3, 3.58], [7.79, 1.11, 10.53], [6.51, 4.6, 6.34], [2.74, 6.58, 2.65], [0.69, 5.2, 5.96], [4.64, 1.09, 7.24], [5.5, 7.23, 4.46], [1.8, 2.59, 7.1], [2.7, 9.21, 8.85], [0.2, 7.02, 8.37], [5.13, 1.04, 1.74], [5.88, 1.93, 4.58]], "O": [[3.88, 0.69, 5.24], [8.64, 2.49, 9.32], [10.47, 4.11, 4.75], [2.44, 4.19, 6.34], [0.22, 8.78, 5.2], [8.53, 2.01, 1.26], [8.14, 3.54, 6.77], [2.47, 9.22, 6.82], [1.54, 6.6, 7.07], [7.9, 5.55, 9.64], [9.57, 0.11, 10.52], [5.78, 1.97, 8.77], [4.03, 7.41, 8.86], [1.17, 10.77, 8.89], [1.83, 5.88, 4.26], [10.84, 3.13, 7.67], [1.44, 7.9, 9.81], [9.51, 0.58, 7.05], [6.84, 5.99, 5.1], [3.46, 0.23, 2.68], [6.58, 8.09, 7.98], [5.21, 3.37, 5.63], [2.69, 4.75, 9.44], [10.41, 4.53, 1.4], [5.33, 4.98, 8.01], [5.71, 2.76, 2.65], [10.17, 8.81, 8.29], [7.64, 5.25, 1.95], [1.02, 1.26, 5.77], [4.53, 5.7, 3.11], [9.59, 7.07, 3.86], [1.32, 7.77, 2.15], [6.42, 10.8, 0.68], [3.84, 7.59, 1.25], [3.17, 2.07, 8.33], [6.71, 7.8, 2.86], [4.11, 6.78, 5.87], [7.35, 10.7, 8.97], [2.31, 5.05, 1.32], [9.83, 6.41, 6.7], [6.51, 0.71, 6.14], [0.84, 2.14, 10.64], [6.42, 8.02, 10.82], [8.87, 10.03, 2.93], [4.43, 10.2, 8.22], [0.68, 10.19, 1.4], [8.12, 1.95, 4.31], [5.56, 9.13, 5.17], [2.84, 3.31, 3.41], [5.01, 5.18, 0.09], [4.04, 2.3, 0.38], [0.49, 2.02, 3.0], [5.91, 0.11, 3.41], [3.43, 10.09, 10.66], [8.41, 8.91, 5.77], [3.36, 8.75, 3.81], [10.54, 5.5, 9.58], [9.35, 8.03, 0.83]]}}, "density": {"method": "The volume that VASP's r²SCAN+rVV10 gave after the learned potential's quench.", "known_error": "It was 4% from the measured density (root mean square) in 45 oxide glasses and dense films.", "g_per_cm3": 5.97}, "thermal_conductivity": {"method": "Calculated by the harmonic theory of Allen and Feldman, in r²SCAN+rVV10 without spin, by our plane-wave PAW DFT code. That relaxed the cell's atoms again at its volume, to 0.003 eV/Å, and found its force constants by perturbation theory, at 500 eV and Γ. They were interpolated to 4×4×4 wavevectors, with the long-ranged forces of the Born charges. A mode's diffusivity sums its couplings to the others by the heat flux, and we gave that sum's delta function a Gaussian's standard deviation of 1.1 meV, which is four spacings of the lower half of the modes. The modes have Bose–Einstein statistics, and the structure is frozen at every temperature. Anharmonicity, the long free paths of sound waves, any electrons' heat and a film's interfaces are left out.", "known_error": "It usually reads low, and it failed its check on films. For about 55 bulk oxide glasses at room temperature, it gave a median 0.8 of the measured value, and 0.65 to 1.1 for eight in ten. About a quarter of those were measured as diffusivities, which we multiplied by our own heat capacities. For 19 oxide and nitride films the median was 0.8 too, but that range was 0.5 to 1.6, and it predicted the changes between one laboratory's films no better than assuming none. In–Zn and In–Ga–Zn oxides read 0.45 to 0.75, and no oxide of Hf or Zr could be checked. Other temperatures are nearly unchecked, and the cold values can be much lower still, as Si₃N₄'s was at 100 K.", "at_300_k_w_per_m_k": 0.769, "along_x_y_and_z_at_300_k_w_per_m_k": [0.745, 0.777, 0.785], "by_temperature_w_per_m_k": {"100 K": 0.403, "150 K": 0.548, "200 K": 0.651, "250 K": 0.721, "300 K": 0.769, "400 K": 0.827, "500 K": 0.857, "600 K": 0.875}}, "dielectric_response": {"method": "Perturbation theory in r²SCAN+rVV10 by our DFT code, on a shifted 2×2×2 mesh, with the ions' part from the harmonic modes at Γ. One soft mode can dominate that part in a cell.", "known_error": "These weren't themselves checked against measurements. In 356 oxide cells both constants were a median 2% above those of a method in VASP, whose static constant erred by about 25% against measured oxides. That one was 1.6 to 1.8 times too high for five of nine films with much La or Zr, and only 0.4 to 0.6 of the four highest measured constants, those of Nb₂O₅, SrTa₂O₆, LaLuO₃ and a bismuth borate.", "electronic_dielectric_constant": 4.1, "static_dielectric_constant": 14.5, "mean_born_charges_e": {"Ge": 3.4, "In": 3.2, "Mg": 2.03, "O": -2.08}}, "notes_on_the_results": {"remarks": ["1 of the 6 melts showed Bragg peaks at first, and ended amorphous only when cooled again, faster."]}, "run_times": ["r²SCAN+rVV10 relaxation, perturbation theory with a field and Allen–Feldman sums in our DFT code (100 atoms): 531 s on 16 vCPUs (AMD EPYC)."]}